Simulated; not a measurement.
{"formula": "CuScGeTe3", "space_group": "Cmcm", "property": "lattice thermal conductivity", "of": {"temperature_K": 300}, "method": {"name": "harmonic phonons by finite displacements in r²SCAN+rVV10", "program": "Our DFT code for the forces and phonopy 4.13 for the interpolation, with our own scripts for the force constants and sums", "known_error": "In our tests of r²SCAN, 11 of 136 crystals with a measured structure had an imaginary mode, and in 7 crystals whose lowest mode was at 20i to 73i cm⁻¹, VASP's lay within 9 cm⁻¹ of it."}, "notes": ["The electrons are smeared by 0.15 eV, which weakens any anomaly that comes from the Fermi surface.", "In a metal an imaginary mode can depend on the functional: in our test on a compound without moments, one of about 70i cm⁻¹ in r²SCAN was a real 75 in PBEsol.", "The k-points can move a metal's low modes far: in our tests a denser mesh raised one by half in one metal, and made a large imaginary one real in another.", "The values leave out spin–orbit coupling.", "The remaining notes are on the crystal's structure and ground state.", "r²SCAN+rVV10 puts Cu's and Ag's filled d levels too high, so such a compound's gap is typically 0.6 to 1.1 eV too narrow, and can close."], "caution": "Some of these results are doubtful; see the notes after them.", "values": {"conductivity_W_per_m_K": null}, "structure": {"cell": {"a": 4.006, "b": 14.348, "c": 10.88}, "sites": [["Cu", "4c", 0, 0.4614, 0.25], ["Sc", "4a", 0, 0, 0], ["Ge", "4c", 0, 0.8247, 0.25], ["Te", "4c", 0, 0.0786, 0.25], ["Te", "8f", 0, 0.357, 0.0524]], "relaxed_in": "r²SCAN+rVV10", "starting_structure": "a calculated one from the Open Quantum Materials Database"}, "ground_state": {"method": "r²SCAN+rVV10", "program": "our DFT code", "energy_above_hull_meV_per_atom": 118, "magnetic_order": "none"}, "notes_on_the_results": {"notes": ["No conductivity was calculated, since the Boltzmann equation needs every phonon to be real.", "The imaginary modes weren't calculated again with more k-points, although too few can make one where the bands are steep.", "There are imaginary modes at 4 of the 6 wavevectors that were calculated. The lowest calculated mode is 37i cm⁻¹ at Γ. It has 45% of its kinetic energy on Ge, 33% on Te and 22% on Cu, and moves the atoms mostly along a. Ge moves furthest. So the crystal, as calculated, would distort at 0 K, unless zero-point motion prevents it. Heat can make such a structure stable, which harmonic phonons can't show.", "The remaining notes are on the crystal's structure and ground state.", "The crystal's relaxation moved far from the starting structure."]}, "run_times": {"this_property": ["Our DFT code, r²SCAN+rVV10 single point, 55 runs: from 14 s (12 atoms, 192 k-points) to 2.3 min (24 atoms, 96 k-points) on 16 vCPUs, summing to 67 min.", "phonopy, phonon spectrum and thermal properties from given force constants (12 atoms): 2 s on 4 vCPUs (AMD EPYC).", "phonopy, phonon density of states from given force constants (12 atoms): 2 s on 4 vCPUs (AMD EPYC).", "Together these used 18 vCPU-hours."]}}